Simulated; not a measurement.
{"formula": "Ti4Co7Ge6", "space_group": "Im-3m", "property": "thermal expansion", "method": {"name": "the quasi-harmonic approximation to first order (Grüneisen's relation), by finite displacements in r²SCAN", "program": "The DFT code for the forces and stresses, with our own scripts for the phonons and their sums", "known_error": "In our test of r²SCAN on 24 metals, mostly elements, the mean coefficient near 300 K was typically 10% from the measured one, and nine in ten were within 27%."}, "notes": ["The phonons are frozen waves at one special wavevector, in a supercell of 34 atoms, with the crystal pulled and pushed by up to 0.8%.", "The modes and the stiffness are kept as at 0 K, so above 300 K a real crystal's coefficient usually rises further than these do.", "The full quasi-harmonic approximation, which lets the crystal soften as it swells, is no surer than the first order. Here the full approximation takes each frequency as a straight line in the strain. In our test on seven cubic crystals, a fifth to a third of its rise over the first-order value came from that simplification.", "In our test, a finer set of wavevectors typically moved the Grüneisen parameter of a group of modes by under 0.1, but by up to 0.4, and its mean frequency by up to 6%.", "The listed modes are at the volume of 0 K, and their Grüneisen parameters are for pressure from all sides. A single mode's is less sure than a group's, above all at a low frequency.", "Left out are defects, melting and other changes of phase, and any anharmonicity beyond the modes' shift with strain.", "The spins are held in their order of 0 K at every temperature, so the change of volume as that order is lost, as in Invar, is left out too, as is their heat capacity.", "In our test of r²SCAN on magnetic metals, the mean coefficient was 1% too high for Fe, 18% too high for Co, 19% too low for Ni (against values from memory), and 2.4 times the measured one for Cr, which is near its Néel point.", "A mean coefficient is over the directions, and at one temperature unless a range is named. The bulk moduli are Reuss's bound. Those at 0 and 300 K are the static lattice's at those temperatures' volumes, so they have only the softening that comes from swelling. The modes are grouped by frequency, and their Grüneisen parameters are weighted by heat capacity. Those, the thermal pressures and any compliances are at the volume of 0 K with zero-point motion, and the mean coefficient is the thermal pressure over three times the modulus there.", "The remaining notes are on the crystal's structure and ground state.", "r²SCAN puts the magnetic metals Cr, Fe and Co too low in energy beside many of their compounds, so one that has been made can seem unstable, most of all where that element is among its competing phases.", "r²SCAN can give a metal moments that are too large, or that the real one lacks, and can choose the wrong order."], "caution": "The crystal's structure or ground state is in some doubt; see the notes after the results.", "structure": {"cell": {"a": 7.613}, "sites": [["Ti", "8c", 0.25, 0.25, 0.25], ["Co", "2a", 0, 0, 0], ["Co", "12d", 0.25, 0, 0.5], ["Ge", "12e", 0.3117, 0, 0]], "relaxed_in": "r²SCAN", "starting_structure": "a calculated one from the Materials Project"}, "values": {"mean_linear_expansion_at_300_K_1e-6_per_K": 10.2, "mean_linear_expansion_by_temperature_1e-6_per_K": {"100 K": 5.6, "200 K": 9.1, "300 K": 10.2, "400 K": 10.5, "500 K": 10.7, "700 K": 10.9, "1000 K": 11.0, "1300 K": 11.0}, "mean_linear_expansion_from_300_to_1000_K_1e-6_per_K": 10.8, "fully_quasi_harmonic_expansion_at_300_K_1e-6_per_K": 10.7, "mean_gruneisen_parameter_at_300_K": 1.75, "mean_frequency_by_third_of_the_modes_cm-1": {"lowest": 130, "middle": 208, "highest": 285}, "gruneisen_parameter_by_third_of_the_modes": {"lowest": 1.7, "middle": 1.9, "highest": 1.8}, "part_of_mean_expansion_by_third_of_the_modes_1e-6_per_K": {"lowest": 3.3, "middle": 3.6, "highest": 3.2}, "thermal_pressure_at_300_K_MPa_per_K": 5.2, "zero_point_swelling_percent_of_volume": 0.5, "volume_at_300_K_Å3_per_atom": 13.12, "density_at_300_K_g_per_cm3": 7.74, "static_bulk_modulus_GPa": 173, "bulk_modulus_at_0_K_GPa": 169, "bulk_modulus_at_300_K_GPa": 165, "heat_capacity_at_constant_pressure_at_300_K_J_per_K_mol_atoms": 23.5, "specific_heat_at_300_K_J_per_g_K": 0.384, "electrons_part_of_heat_capacity_J_per_K_mol_atoms": 0.3, "calculated_wavevectors": [{"at": "N", "modes_as_cm-1_and_gruneisen_parameter": [[69, 2.3], [77, 1.9], [93, 1.4], [104, 1.6], [116, 1.2], [121, 1.5], [124, 1.7], [133, 1.9], [139, 1.9], [140, 1.4], [142, 1.9], [146, 1.4], [155, 1.4], [159, 1.2], [164, 1.7], [164, 1.9], [173, 1.91], [175, 1.96], [176, 1.8], [183, 1.78], [184, 1.8], [193, 1.59], [194, 1.6], [195, 1.85], [200, 1.65], [203, 2.15], [205, 2.41], [209, 1.76], [225, 2.03], [227, 2.04], [234, 1.82], [240, 2.15], [243, 1.73], [247, 1.76], [255, 1.78], [263, 1.95], [263, 1.93], [265, 1.84], [265, 1.92], [266, 1.96], [269, 1.77], [271, 1.83], [275, 1.98], [280, 1.86], [284, 1.83], [287, 1.72], [290, 1.8], [318, 1.66], [320, 1.64], [326, 1.67], [341, 1.65]]}]}, "ground_state": {"method": "r²SCAN", "program": "dft", "energy_above_hull_meV_per_atom": 30, "magnetic_order": "ferrimagnetic"}, "notes_on_the_results": {"notes": ["The wavevectors were chosen by the learned potential PET-OMat, which gives 11.0 × 10⁻⁶/K for the mean coefficient at 300 K, on a structure that the potential relaxed and DFT didn't. In our tests such a set typically missed a denser one's mean coefficient by 1%, and one time in ten by 4%.", "No mode at these wavevectors has a negative Grüneisen parameter.", "In DFT the crystal has no imaginary mode at the wavevectors that were calculated for these numbers, near the volume that zero-point motion gives it. The electrons are smeared by 0.25 eV, which can hide an instability that comes from states near the Fermi level. The crystal is stable throughout the zone in the learned potential PET-OMat, on a structure that the potential relaxed and DFT didn't.", "A separate calculation of its harmonic spectrum, by frozen waves, found no imaginary mode at its own wavevectors.", "The remaining notes are on the crystal's structure and ground state.", "In its magnetic order, a distortion strains the crystal by up to 0.3% and shifts atoms by up to 0.02 Å, which is averaged out in the structure that is given."]}, "run_times": {"this_property": ["The learned potential PET-OMat, relaxation, and quasi-harmonic phonons in supercells (17-atom unit cell): 69 s on 4 vCPUs (AMD EPYC).", "r²SCAN single point, 14 runs (17 atoms, 192 k-points, spin-polarised): 43 s to 1.8 min each on 4 vCPUs (Intel Xeon), summing to 19 min.", "r²SCAN single point, 18 runs (34 atoms, 75 k-points, spin-polarised): 2.2 to 11 min each on 16 vCPUs, summing to 88 min.", "Together these used 25 vCPU-hours."]}}